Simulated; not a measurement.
{"formula": "Fr2TlBiI6", "space_group": "Fm-3m", "property": "effective masses", "method": {"name": "r²SCAN+rVV10 without spin–orbit coupling or phonons, as the bare bands' conductivity masses, averaged over each edge's carriers at 300 K", "program": "The DFT code and BoltzTraP2 26.3.1", "known_error": "In our tests on two lead chalcogenides, of whose gaps spin–orbit coupling takes much, masses without it were about four times the measured ones or more."}, "notes": ["The distance to the next band is the least at one k-point, among the states within 0.1 eV of the edge.", "The remaining notes are on the crystal's structure and ground state.", "Nearly all the compounds of Fr from which the hull is built are copies of like elements' compounds, so a missing competing phase is likelier than usual.", "The ground state's two gaps alone don't show whether spin–orbit coupling has inverted the bands.", "Without spin–orbit coupling, the gap in r²SCAN+rVV10 of a compound of Pb, Bi or Po can be far wider than the real one, as it is in PbTe and Bi₂Te₃.", "With spin–orbit coupling a gap in r²SCAN+rVV10 is usually too narrow, unless the bands are inverted, so it needn't be nearer the real one than the gap without."], "caution": "Some of these results are doubtful; see the notes after them.", "values": {"electron_mass_mₑ": 0.22, "electron_density_of_states_mass_mₑ": 0.82, "effective_density_of_conduction_states_at_300_K_per_cm3": 1.9e+19, "conduction_bottom_at": "Γ", "distance_to_the_next_conduction_band_eV": 0.0, "hole_mass_mₑ": 0.13, "hole_density_of_states_mass_mₑ": 0.12, "effective_density_of_valence_states_at_300_K_per_cm3": 1.1e+18, "valence_top_at": "Γ", "distance_to_the_next_valence_band_eV": 1.17}, "structure": {"cell": {"a": 12.564}, "sites": [["Fr", "8c", 0.25, 0.25, 0.25], ["Tl", "4a", 0, 0, 0], ["Bi", "4b", 0.5, 0.5, 0.5], ["I", "24e", 0.2572, 0, 0]], "relaxed_in": "r²SCAN+rVV10", "starting_structure": "a guess, made by putting other elements into another crystal's structure, with its cell estimated from like compounds, by learned potentials and a fit to DFT's volumes"}, "ground_state": {"method": "r²SCAN+rVV10", "program": "dft", "energy_above_hull_meV_per_atom": 38, "magnetic_order": "none"}, "notes_on_the_results": {"notes": ["Spin–orbit coupling, which is left out, takes much of HSE06's gap, so the real masses may be far from these, and even several times lighter.", "Three bands meet at the conduction bottom, to within 5 meV.", "Spin–orbit coupling may invert these bands, which would make these masses false."]}, "run_times": {"this_property": ["r²SCAN+rVV10 single point with band energies (10 atoms, 3×3×3 k-mesh, bands at 10 k-points): 30 s on 4 vCPUs (Intel Xeon).", "r²SCAN+rVV10 single point with band energies, 5 runs (10 atoms, 3×3×3 k-mesh): from 12 s (bands at 56 k-points) to 70 s (bands at 320 k-points) on 16 vCPUs, summing to 4.2 min.", "BoltzTraP2, band interpolation and Boltzmann transport (10 atoms, 4 bands, 421 irreducible k-points): 5 s on 4 vCPUs (Intel Xeon).", "Together these used 70 vCPU-minutes."]}}